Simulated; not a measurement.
{"formula": "Bi4V2O11", "space_group": "P-1", "property": "quasiparticle band gap", "method": {"name": "G₀W₀ from r²SCAN with the DFT code's correction for the incomplete basis, without phonons or spin–orbit coupling, but for the values that name the coupling", "program": "The DFT code, with the basis correction from", "known_error": "In our tests on 28 compounds of Ti, V or Cr, G₀W₀ from r²SCAN with the basis correction and the self-energy's diagonal alone missed 9 measured band gaps by 0.3 eV on average (by 6% in the median) and by 0.9 at worst, and was too wide in 7 and too narrow in 2. It lay from 0.27 eV below to 2.61 eV above the 19 measured optical gaps, which excitons can lower, and differed from them by 32% in the median. Spin–orbit coupling was included in 24 of those tests."}, "notes": ["For the gap with spin–orbit coupling, each band edge is moved as the coupling moves it in r²SCAN.", "Excitons absorb light below this gap: by some tens of meV in a covalent semiconductor, by up to several tenths of an eV in an oxide, and by 1 to 4 eV where molecular ions or separate groups, such as NO₂⁻ or VO₄³⁻, hold them.", "Coordinates of k are in the reciprocal axes of the conventional cell."], "caution": "Some of these results are doubtful; see the notes after them.", "values": {"band_gap_eV": 3.56, "gap_type": "direct, or nearly so", "valence_top_at": "zone-boundary point k = (0.5, 0, 0)", "conduction_bottom_at": "zone-boundary point k = (0.5, 0, 0)", "least_direct_gap_eV": 3.56, "numerical_error_eV": 0.25, "quasiparticle_weight_at_valence_top": 0.76, "quasiparticle_weight_at_conduction_bottom": 0.74, "gap_between_the_same_states_in_r²SCAN_eV": 2.47, "gap_between_the_same_states_with_bare_exchange_eV": 12.3, "band_gap_with_spin_orbit_eV": 3.47, "least_direct_gap_with_spin_orbit_eV": 3.47}, "structure": {"cell": {"a": 5.675, "b": 5.665, "c": 8.167, "alpha": 72.41, "beta": 86.84, "gamma": 85.68}, "sites": [["Bi", "2i", 0.2508, 0.4685, 0.6642], ["Bi", "2i", 0.2617, 0.085, 0.346], ["V", "2i", 0.2283, 0.7528, 0.0264], ["O", "1a", 0, 0, 0], ["O", "2i", 0.0168, 0.7629, 0.4939], ["O", "2i", 0.1142, 0.4876, 0.1516], ["O", "2i", 0.3386, 0.7291, 0.8324], ["O", "2i", 0.4376, 0.8053, 0.1438], ["O", "2i", 0.4877, 0.2574, 0.4879]], "relaxed_in": "r²SCAN", "starting_structure": "a calculated one from the Alexandria database"}, "ground_state": {"method": "r²SCAN", "program": "dft", "energy_above_hull_meV_per_atom": 11, "band_gap_eV": 2.47, "band_gap_with_spin_orbit_eV": 2.39, "magnetic_order": "none"}, "notes_on_the_results": {"notes": ["Other k-points, in another valley or along a flat band, lie so near an edge in energy that whether the gap is direct is too close to tell. Taken at face value, the valence band is 0.04 eV lower at a point near k = (−0.38, 0.21, 0.09) than at the zone-boundary point k = (0.5, 0, 0).", "On 32 k-points, with the screening and the empty bands cut off at 100 eV, G₀W₀'s gap is an unconverged 3.70 eV between the final edge states. Extrapolating the mesh, from 12 and 32 points, changes that by −0.01 eV. The DFT code's own correction for the incomplete basis, taken from two further runs on that finer mesh, one without it and one with it and with the program's own choice of bands and screening cutoff, changes it by −0.13 eV. The numerical error is about ±0.25 eV, mostly from the basis. The basis's share of that error isn't measured for this crystal, but is taken as 40% of the correction, and at least 0.25 eV.", "The compact d levels of V converge very slowly with the basis in GW, so where they form a band edge, the gap rests on the DFT code's correction for that basis, and may be off by a few tenths of an eV. Its accuracy isn't established for V, where the error may be larger.", "As is usual, this G₀W₀ takes only the self-energy's diagonal, and linearises the quasiparticle equation. The weights Z are from the runs without the basis correction.", "The DFT code gives the quasiparticle levels and their correction for the basis, and our own scripts extrapolate them in k-points and interpolate them onto a denser mesh of k-points.", "The remaining notes are on the crystal's structure and ground state.", "Such an estimate is often off by about 10 meV per atom. The estimate rests on a structure that a learned potential relaxed, and DFT didn't.", "Another structure of this formula, one from the Materials Project in space group P2_1/c, lies 5 meV per atom below the crystal."]}, "run_times": {"this_property": ["G₀W₀@r²SCAN quasiparticle energies with their ground state (17 atoms, 12 k-points, 642 bands, 100 eV screening cutoff): 37 s on 4 vCPUs (AMD EPYC).", "G₀W₀@r²SCAN quasiparticle energies with their ground state (17 atoms, 32 k-points, 642 bands, 100 eV screening cutoff): 45 s on 16 vCPUs (AMD EPYC).", "r²SCAN single point with band energies (17 atoms, 48 k-points, bands at 14 k-points): 15 s on 4 vCPUs (AMD EPYC).", "G₀W₀@r²SCAN quasiparticle energies without the basis correction, with their ground state (17 atoms, 32 k-points, 642 bands, 100 eV screening cutoff): 4.2 min on 4 vCPUs (Intel Xeon).", "G₀W₀@r²SCAN quasiparticle energies with the basis correction, with their ground state (17 atoms, 32 k-points, 425 bands, 100 eV screening cutoff): 4.8 min on 4 vCPUs (Intel Xeon).", "r²SCAN+SOC single point with band energies (17 atoms, 48 k-points, with a search for the band edges over many further k-points): 30 s on 16 vCPUs (AMD EPYC).", "Together these used 59 vCPU-minutes."]}}